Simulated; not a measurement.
{"material": "amorphous W₅₉Mo₃₃Ta₈", "nominal_atomic_percent": {"Mo": 33.0, "Ta": 8.0, "W": 59.0}, "how_its_cells_were_made": "The learned potential PET-MAD-S 1.6 cooled 6 melts of about 100 atoms (starting temperature 2900 to 3300 K) at 74 to 230 K/ps, with its pressure corrected to DFT's, to 45% of their starting temperature, and then to 300 K in a few ps. VASP, in r²SCAN at one k-point, without spin, then relaxed each glass's atoms and volume at 0 K. So fast a quench leaves more disorder than a real glass has, and the composition may really crystallise or unmix.", "cell": "Number 1 of 5. One cell's values scatter about the glass's.", "atoms_in_the_cell": {"Mo": 33, "Ta": 8, "W": 59}, "structure": {"method": "A learned potential's quench, relaxed in r²SCAN by VASP.", "cubic_cell_side_angstrom": 11.826, "positions_angstrom": {"Mo": [[0.94, 11.31, 9.2], [1.0, 8.36, 9.63], [6.74, 4.39, 7.64], [2.45, 5.8, 10.91], [11.08, 4.9, 6.14], [2.58, 5.11, 6.42], [9.68, 11.56, 1.31], [0.1, 7.06, 7.57], [0.71, 11.18, 1.71], [1.47, 8.0, 2.93], [3.65, 2.81, 7.56], [6.11, 6.58, 11.47], [5.43, 8.51, 8.71], [6.6, 1.14, 2.3], [1.18, 2.73, 6.39], [10.31, 0.61, 9.04], [1.92, 10.44, 11.31], [3.46, 2.75, 4.67], [10.93, 9.33, 2.67], [9.22, 10.06, 5.39], [3.63, 0.67, 2.27], [6.33, 1.91, 6.18], [10.03, 4.17, 0.6], [8.74, 6.25, 11.06], [5.85, 8.49, 1.42], [4.94, 4.31, 11.82], [10.86, 11.7, 3.8], [10.12, 3.44, 9.95], [6.75, 10.94, 5.38], [1.58, 9.61, 7.09], [3.51, 6.55, 1.32], [9.34, 7.68, 3.92], [7.28, 6.81, 8.62]], "Ta": [[4.6, 5.36, 8.97], [4.93, 6.72, 6.11], [1.51, 1.2, 3.94], [1.05, 4.75, 8.63], [3.11, 5.45, 3.8], [9.43, 7.67, 6.83], [2.22, 10.38, 4.31], [8.0, 10.25, 8.2]], "W": [[7.44, 3.62, 3.64], [10.64, 6.97, 1.39], [5.72, 5.9, 3.01], [5.34, 0.01, 7.57], [3.11, 9.51, 1.62], [2.6, 0.34, 6.9], [4.04, 8.08, 3.7], [9.57, 5.41, 8.31], [3.54, 0.69, 9.63], [9.76, 8.17, 9.65], [5.21, 10.47, 3.04], [11.14, 9.67, 11.5], [4.55, 10.69, 11.63], [8.1, 6.22, 2.15], [7.04, 8.87, 10.67], [9.96, 4.67, 3.34], [4.37, 0.32, 4.94], [3.38, 10.05, 8.9], [6.66, 8.27, 3.98], [2.63, 3.36, 1.6], [9.29, 2.17, 2.12], [11.73, 6.51, 4.28], [6.88, 8.54, 6.52], [6.3, 11.64, 9.98], [10.73, 9.88, 7.98], [0.66, 3.67, 11.34], [11.59, 9.12, 5.32], [2.96, 7.44, 8.12], [7.34, 3.92, 0.98], [8.73, 8.69, 0.79], [9.22, 0.56, 6.55], [11.4, 6.11, 10.67], [10.65, 2.36, 4.69], [6.99, 11.03, 0.7], [8.99, 10.89, 10.59], [5.41, 4.24, 5.4], [7.89, 1.61, 8.66], [0.78, 5.35, 1.68], [2.09, 1.18, 0.17], [8.57, 3.44, 6.03], [5.58, 2.56, 9.4], [0.01, 2.43, 1.96], [3.11, 3.22, 10.37], [11.13, 1.18, 11.51], [0.89, 3.95, 4.07], [4.31, 9.51, 6.04], [2.09, 7.57, 5.52], [7.82, 5.94, 5.27], [8.21, 1.67, 11.36], [10.67, 2.76, 7.57], [8.16, 10.28, 2.96], [5.11, 1.63, 0.14], [0.03, 0.14, 6.38], [1.01, 2.05, 9.09], [3.85, 8.13, 10.98], [8.23, 0.94, 4.23], [4.98, 3.33, 2.63], [7.36, 4.26, 10.2], [1.18, 7.93, 0.41]]}}, "density": {"method": "The volume that VASP's r²SCAN gave after the learned potential's quench.", "known_error": "Against 31 measured amorphous metals it was 3% high on average, and its root-mean-square error in a change was 9%.", "g_per_cm3": 15.5}, "resistivity": {"method": "Calculated by the Kubo–Greenwood formula, in r²SCAN without spin, by our plane-wave PAW DFT code, at 500 eV on a shifted 3×3×3 mesh. The formula's delta function is broadened to a half-width of 0.1 eV at 1/e of its height. The conductivity is averaged over the axes. The structure is VASP's relaxed one, with no thermal motion, so the temperature enters only by the Fermi function. Spin–orbit coupling, localisation beyond the cell, and a real sample's impurities, voids and surfaces are left out.", "known_error": "It narrowly missed our bar on 93 measured amorphous metals with under 40% of Mn, Fe and Co. It was about 10% low on average, and the root-mean-square error of the logarithm was 26% (32% among films), against 53% for one constant. By a split made afterwards, the 71 that are based on transition metals give 21% against 28%, with 83% of clearly different pairs in the right order, where our bar is 85%. All ten that measure over 300 µΩ cm came out at 0.4 to 0.7 of that. Only one of the 93 held nitrogen, and none was a boride or phosphide of an early transition metal.", "at_300_k_microohm_cm": 131.0, "at_other_broadenings_microohm_cm": {"0.05 eV": 130.0, "0.2 eV": 127.0, "0.4 eV": 118.0}, "notes_on_the_results": {"cautions": ["Among the checked alloys that were calculated at 100 to 200 µΩ cm, one constant did as well as this method (22%), so a small difference from another such alloy may not be real."]}}, "density_of_states": {"method": "Our sums over the same levels, in r²SCAN without spin, by our plane-wave PAW DFT code, each broadened by exp(−x²/s²) with s = 0.15 eV, and counting both spins.", "known_error": "It wasn't checked against measurements. A measured Sommerfeld coefficient is larger than the bare one, by the electrons' coupling to vibrations and spins.", "at_the_fermi_level_per_ev_and_atom": 0.71}, "run_times": ["r²SCAN ground state and Kubo–Greenwood sums in our DFT code (100 atoms): 317 s on 16 vCPUs (AMD EPYC)."]}